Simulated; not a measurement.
{"formula": "VMoRu2", "space_group": "P4/mmm", "property": "Bader charges", "method": {"name": "r²SCAN, with Bader's analysis of the density", "program": "our DFT code", "known_error": "In our tests on over 100 crystals, our DFT code's and VASP's mean charges of an element differed by 0.01 e in the median, and by about 0.3 e at most, in perchlorates, where our DFT code's match a calculation with all the electrons."}, "notes": ["A Bader charge is not an oxidation state: in a salt it's usually smaller, and in an alloy it also counts how the atoms share the space.", "Our own script averages the atoms' charges, and gives any maximum of the density on a bond between two like atoms of a non-metal or metalloid to those atoms.", "Electrons between the atoms, as in an electride, count as an atom's unless the density has a maximum there."], "values": {"mean_charges_e": {"V": 1.16, "Mo": 0.59, "Ru": -0.87}, "mean_basin_volumes_Å3": {"V": 8.6, "Mo": 14.5, "Ru": 16.5}}, "structure": {"cell": {"a": 2.875, "c": 6.796}, "sites": [["V", "1a", 0, 0, 0], ["Mo", "1b", 0, 0, 0.5], ["Ru", "2h", 0.5, 0.5, 0.2182]], "relaxed_in": "r²SCAN", "starting_structure": "a calculated one from the Alexandria database"}, "ground_state": {"method": "r²SCAN", "program": "our DFT code", "energy_above_hull_meV_per_atom": 80, "magnetic_order": "none"}, "run_times": {"this_property": ["Our DFT code, r²SCAN single point with Bader charges (4 atoms, 3,584 k-points): 12 s on 4 vCPUs (AMD EPYC)."]}}